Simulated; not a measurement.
{"formula": "Y2RhIr3Ge4", "space_group": "P-4m2", "property": "Mössbauer parameters", "of": {"nucleus": "193Ir"}, "method": {"name": "r²SCAN", "program": "dft", "known_error": "These runs use's own PAW data, which differ from the ground state's."}, "notes": ["Spin–orbit coupling is left out, which can move the gradients at and beside Ir. In our tests it moved some heavy elements' by next to nothing, and Bi's in Bi₂Se₃ by over half."], "structure": {"cell": {"a": 4.193, "c": 10.07}, "sites": [["Y", "2g", 0, 0.5, 0.2538], ["Rh", "1a", 0, 0, 0], ["Ir", "1b", 0.5, 0.5, 0], ["Ir", "2g", 0, 0.5, 0.6302], ["Ge", "1c", 0.5, 0.5, 0.5], ["Ge", "1d", 0, 0, 0.5], ["Ge", "2g", 0, 0.5, 0.8693]], "relaxed_in": "r²SCAN", "starting_structure": "a calculated one from the Alexandria database"}, "values": {"sites": {"Ir1": {"isomer_shift_mm_per_s": -0.36, "quadrupole_splitting_mm_per_s": 1.36, "Vzz_1e21_V_per_m2": 8.79, "asymmetry": 0, "Vzz_axis": "along c"}, "Ir2": {"isomer_shift_mm_per_s": 0.87, "quadrupole_splitting_mm_per_s": -0.54, "Vzz_1e21_V_per_m2": -3.37, "asymmetry": 0.44, "Vzz_axis": "along c (towards a neighbouring Ge)"}}, "mean_isomer_shift_mm_per_s": 0.46}, "ground_state": {"method": "r²SCAN", "program": "dft", "energy_above_hull_meV_per_atom": 11, "magnetic_order": "none"}, "notes_on_the_results": {"notes": ["The parameters are for atoms at rest. Velocities are for the γ ray of 73 keV. The splitting has the sign of eQVzz, for the ground level's tabulated quadrupole moment Q of +751 mb (Stone, IAEA, INDC(NDS)-0833, 2021). A site's number counts its element's sites in the structure's order.", "By Löwdin's projections in the DFT code, Ir1's d orbitals hold 8.10 electrons, and dxy + dx²−y² − (dxz + dyz)/2 − dz² is −0.15, with z along the axis of Vzz; Ir2's d orbitals hold 8.15 electrons, and dxy + dx²−y² − (dxz + dyz)/2 − dz² is −0.04, with z along the axis of Vzz. These counts move charge from anions to cations, so they compare only between sites with like neighbours, and to about 0.03 electron. A positive imbalance makes Vzz more positive, but uneven p orbitals, which aren't counted, often outweigh it.", "The isomer shift is against Ir metal, from the density at the nucleus by a straight line that is fitted to the measured shifts of 7 sites. So few sites make the known error itself unsure, and five of them are complex ions, which we calculated in salts of our own choice."]}, "run_times": {"this_property": ["r²SCAN single point with electric field gradients (10 atoms, 2,250 k-points): 3.8 min on 4 vCPUs (Intel Xeon).", "r²SCAN single point with electric field gradients on a coarser k-mesh as a check (10 atoms, 1,024 k-points): 50 s on 4 vCPUs (Intel Xeon).", "r²SCAN single point (10 atoms, 486 k-points): 42 s on 4 vCPUs (AMD EPYC).", "Together these used 21 vCPU-minutes."]}}